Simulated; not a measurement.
{"formula": "NiIr2", "space_group": "Immm", "property": "Bader charges", "method": {"name": "r²SCAN, with Bader's analysis of the density", "program": "our DFT code", "known_error": "In our tests on over 100 crystals, our DFT code's and VASP's mean charges of an element differed by 0.01 e in the median, and by about 0.3 e at most, in perchlorates, where our DFT code's match a calculation with all the electrons."}, "notes": ["A Bader charge is not an oxidation state: in a salt it's usually smaller, and in an alloy it also counts how the atoms share the space.", "Our own script averages the atoms' charges, and gives any maximum of the density on a bond between two like atoms of a non-metal or metalloid to those atoms.", "Electrons between the atoms, as in an electride, count as an atom's unless the density has a maximum there.", "The values leave out spin–orbit coupling."], "structure": {"cell": {"a": 2.703, "b": 3.687, "c": 7.849}, "sites": [["Ni", "2a", 0, 0, 0], ["Ir", "4i", 0, 0, 0.3348]], "relaxed_in": "r²SCAN", "starting_structure": "a calculated one, made by putting other elements into a structure from the Materials Project or the Crystallography Open Database and relaxing it with the learned potential PET-OMat"}, "values": {"mean_charges_e": {"Ni": 0.27, "Ir": -0.14}, "mean_basin_volumes_Å3": {"Ni": 9.6, "Ir": 14.7}}, "ground_state": {"method": "r²SCAN", "program": "our DFT code", "energy_above_hull_meV_per_atom": 7, "magnetic_order": "none"}, "run_times": {"this_property": ["Our DFT code, r²SCAN single point with Bader charges (3 atoms, 6,000 k-points): 19 s on 4 vCPUs (AMD EPYC)."]}}